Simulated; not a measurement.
{"formula": "Ca2Au3Ga4Ge", "space_group": "P-4m2", "property": "Bader charges", "method": {"name": "r²SCAN, with Bader's analysis of the density", "program": "our DFT code", "known_error": "In our tests on over 100 crystals, our DFT code's and VASP's mean charges of an element differed by 0.01 e in the median, and by about 0.3 e at most, in perchlorates, where our DFT code's match a calculation with all the electrons."}, "notes": ["Sites are numbered by element in the order of the structure's list, and are given only where an element's atoms differ by 0.05 e or more.", "A Bader charge is not an oxidation state: in a salt it's usually smaller, and in an alloy it also counts how the atoms share the space.", "Our own script averages the atoms' charges, and gives any maximum of the density on a bond between two like atoms of a non-metal or metalloid to those atoms.", "Electrons between the atoms, as in an electride, count as an atom's unless the density has a maximum there.", "The values leave out spin–orbit coupling."], "structure": {"cell": {"a": 4.284, "c": 10.977}, "sites": [["Ca", "2g", 0, 0.5, 0.2501], ["Au", "1a", 0, 0, 0], ["Au", "2g", 0, 0.5, 0.6351], ["Ga", "1c", 0.5, 0.5, 0.5], ["Ga", "1d", 0, 0, 0.5], ["Ga", "2g", 0, 0.5, 0.8622], ["Ge", "1b", 0.5, 0.5, 0]], "relaxed_in": "r²SCAN", "starting_structure": "a calculated one from the Alexandria database"}, "values": {"mean_charges_e": {"Ca": 1.45, "Au": -1.22, "Ga": 0.28, "Ge": -0.35}, "charges_of_unlike_sites_e": {"Au1": -0.98, "Au2": -1.34, "Ga1": 0.38, "Ga2": 0.38, "Ga3": 0.17}, "mean_basin_volumes_Å3": {"Ca": 14.5, "Au": 27.5, "Ga": 17.1, "Ge": 21.7}}, "ground_state": {"method": "r²SCAN", "program": "our DFT code", "energy_above_hull_meV_per_atom": 23, "magnetic_order": "none"}, "run_times": {"this_property": ["Our DFT code, r²SCAN single point with Bader charges (10 atoms, 432 k-points): 43 s on 4 vCPUs (AMD EPYC)."]}}